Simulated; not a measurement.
{"formula": "CrV3S8", "space_group": "P-6m2", "property": "orbital make-up of the electronic states", "method": {"name": "r²SCAN+rVV10, with Löwdin's projections of the states", "program": "our DFT code", "known_error": "In our tests on 61 crystals, our DFT code and VASP agreed within 0.05 eV on a centre and 1 point on a share nine times in ten, but another choice of orbitals often changes a share by 10 to 60% of itself, and typically moves a centre by 0.1 eV, or by 0.3 for an early metal's d and 0.7 for a metal's p."}, "notes": ["Our DFT code projects the states on free atoms' orbitals, made orthogonal by Löwdin's method, and our own script averages over energy, so counts and shares are approximate.", "A shell's centre is the mean energy of the middle 80% of its filled states, over all its element's atoms, and its marks are the means around their 10% and 90% points. Its count includes its share of the bonds, so a formally empty shell has one too.", "Energies are from the Fermi level, and states are counted down to −17 eV. A shell may have gaps between its marks, so its centre is a mean and needn't be a level. Weight in a distant band can pull a mark far out, and the centre too.", "Densities of states are of both spins, and are converged to about 5%, except beside narrow peaks and in dips. Those at the Fermi level are averaged over about 0.1 eV, so beside a steep edge they take in its tail.", "The rest of the states lies in shells that aren't named, such as most elements' outer s, or in no orbital, as between the atoms. Most metals' empty p shells aren't projected on, so their neighbours' counts and shares take in part of that weight.", "The remaining notes are on the crystal's structure and ground state.", "r²SCAN+rVV10 can give a metal moments that are too large, or that the real one lacks, and can choose the wrong order."], "caution": "The crystal's structure or ground state is in some doubt; see the notes after the results.", "values": {"filled_shells": {"Cr 3d": {"electrons_per_atom": 5.1, "centre_eV": -2.78, "lower_mark_eV": -7.2, "upper_mark_eV": -0.9}, "V 3d": {"electrons_per_atom": 3.8, "centre_eV": -2.82, "lower_mark_eV": -7.1, "upper_mark_eV": -0.9}, "S 3p": {"electrons_per_atom": 4.4, "centre_eV": -3.53, "lower_mark_eV": -5.8, "upper_mark_eV": -1.5}}, "states_at_the_fermi_level_per_eV_per_atom": 0.11, "mean_states_per_eV_per_atom_in_ranges_from_the_fermi_level": {"−1.5 to 0 eV": 0.44, "−0.3 to 0 eV": 0.067, "0 to 0.3 eV": 0.37, "0 to 1.5 eV": 0.6}, "shares_at_the_fermi_level_percent": {"V 3d": 69, "S 3p": 17, "Cr 3d": 5, "the rest": 9}, "states_at_the_fermi_level_per_eV_per_atom_of_its_element": {"Cr 3d": 0.067, "V 3d": 0.32, "S 3p": 0.03}}, "structure": {"cell": {"a": 3.141, "c": 24.207}, "sites": [["Cr", "1a", 0, 0, 0], ["V", "1d", "1/3", "2/3", 0.5], ["V", "2g", 0, 0, 0.2484], ["S", "2g", 0, 0, 0.4385], ["S", "2h", "1/3", "2/3", 0.059], ["S", "2i", "2/3", "1/3", 0.187], ["S", "2i", "2/3", "1/3", 0.3099]], "relaxed_in": "r²SCAN+rVV10", "starting_structure": "a calculated one, made by putting other elements into a structure from the Materials Project or the Crystallography Open Database and relaxing it with the learned potential PET-OMat"}, "ground_state": {"method": "r²SCAN+rVV10", "program": "our DFT code", "energy_above_hull_meV_per_atom": 76, "magnetic_order": "ferromagnetic", "kind_of_order_is_decided_in_this_method": false}, "notes_on_the_results": {"notes": ["Within 1.5 eV of the Fermi level the density of states, per eV and atom and averaged over about 0.1 eV, is highest (1.02) at −1.05 eV. It stays above half of that from −1.28 to −0.78 eV. Within 1.5 eV of the Fermi level it is lowest (0.063) at −0.15 eV.", "The remaining notes are on the crystal's structure and ground state.", "The magnetic order is undecided, since the lowest states are too close to rank with confidence.", "The ground state's bands, in r²SCAN+rVV10, touch or overlap only slightly, and that functional can close a real gap."]}, "run_times": {"this_property": ["Our DFT code, r²SCAN+rVV10 single point with density of states (12 atoms, 507 k-points, 1,728-point k-mesh for the density of states, spin-polarised): 63 s on 16 vCPUs (AMD EPYC)."]}}